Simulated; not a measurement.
{"material": "amorphous Al₇₂Si₁₈Y₁₀ oxide", "family": "silicate glasses and oxynitrides", "design": {"base": "Al", "second": "Si", "second_percent": 18, "third": "Y", "third_percent": 10, "fourth": null, "fourth_percent": 0, "nitrogen": 0}, "nominal_atomic_percent": {"Al": 27.8, "O": 61.39, "Si": 6.95, "Y": 3.86}, "method": "One cell of this glass, which learned potentials quenched from the melt and DFT then relaxed. One cell's values scatter about the glass's. Springs kept the hot anions from pairing. So fast a quench leaves more disorder than a real glass has, and the composition may really crystallise or unmix. VASP then calculated the cells in r²SCAN+rVV10 at one k-point, without spin. A cell counts as relaxed if no force is over 0.15 eV/Å. A learned potential proposes how the ions follow a strain or a field, and directions in which it slides are pinned. That can leave one cell's modulus a fifth too high. The moduli are Voigt's averages, an upper bound. Neighbours are counted within 1.32 times the cation's usual distance to its three nearest anions, and their means are over the cations. The mean bond length averages each kind of bond's median. The formation energy is from the elements' crystals and molecules, whose runs had their own cutoff and k-meshes, with no correction. The electrons' responses are plain r²SCAN's. The spectrum is of independent electrons on a finer mesh, with the empty bands raised by HSE06's shift. Tauc's line is fitted where α is 30,000 to 200,000 per cm, and no gap is given where it ends well below the cells' lowest transitions. The index is at 633 nm, from ε∞ in a finite field, with that spectrum's dispersion.", "check_against_measurements": {"summary": "Against measurements on dense films and bulk glasses of oxides and oxynitrides, this method's mean error, and its root-mean-square error in a change, were: density 1% low and 5% (45 cases); Young's modulus 18% low and 21% (29 cases); index 1% high and 3% (34 cases); dielectric constant κ 3% low and 37% (76 cases); Tauc gap 13% low and 23% (31 cases, and 1 with no value). Over amorphous materials of all sorts, they were 1% high and 2% for 50 bond lengths, and 1% high and 13% for 53 coordination numbers. No formation energy or thermal conductivity was compared.", "properties": {"density": {"bar": "met", "least_change_taken_as_resolved": "12%"}, "Young's modulus": {"bar": "missed, with an error in a change of 21% (23% among films), against a bar of 11% and 64% for predicting no change", "least_change_taken_as_resolved": "26%"}, "refractive index": {"bar": "missed, with an error in a change of 4.1% among films, against a bar of 3.5% and 19% for predicting no change", "least_change_taken_as_resolved": "7%"}, "dielectric constant κ": {"bar": "missed, with an error in a change of 37% (45% among films), against a bar of 15% and 90% for predicting no change", "least_change_taken_as_resolved": "45%"}, "Tauc gap": {"bar": "missed, with an error in a change of 23%, against a bar of 9% and 39% for predicting no change", "least_change_taken_as_resolved": "26%"}, "mean bond length": {"bar": "missed, with an error in a change of 2.7% among films, against a bar of 2% and 22% for predicting no change", "least_change_taken_as_resolved": "4%"}, "mean coordination number": {"bar": "missed, with an error in a change of 13% (15% among films), against a bar of 10% and 69% for predicting no change", "least_change_taken_as_resolved": "17%"}}}, "atoms_in_the_cell": {"Al": 28, "O": 62, "Si": 7, "Y": 4}, "density_g_per_cm3": 3.292, "youngs_modulus_gpa": 128.985, "mean_coordination": 4.769, "mean_bond_length_angstrom": 1.861, "formation_energy_ev_per_atom": -3.235, "bulk_modulus_gpa": 85.046, "shear_modulus_gpa": 51.709, "failures": [], "structure_from_the_learned_potential": {"cubic_cell_side_angstrom": 10.532, "positions_angstrom": {"Al": [[0.437, 6.156, 7.725], [5.427, 8.098, 6.587], [8.838, 3.353, 3.807], [8.724, 4.679, 6.876], [7.22, 8.431, 0.248], [3.896, 2.209, 3.241], [4.702, 8.404, 9.357], [2.037, 6.94, 2.771], [2.711, 6.17, 5.847], [2.395, 1.947, 10.269], [4.175, 5.287, 3.311], [5.006, 2.771, 9.419], [6.266, 3.572, 1.645], [8.758, 5.632, 10.0], [7.121, 5.261, 4.002], [10.23, 2.501, 10.463], [6.091, 5.934, 9.108], [8.151, 1.674, 6.166], [0.174, 8.897, 3.767], [3.204, 4.897, 8.613], [1.381, 3.336, 7.666], [3.311, 1.648, 5.828], [0.878, 6.551, 0.01], [10.502, 1.015, 7.695], [0.64, 1.538, 4.94], [2.597, 10.198, 3.805], [6.188, 1.338, 4.236], [7.647, 3.132, 9.033]], "O": [[1.843, 0.286, 10.148], [5.477, 5.443, 4.428], [2.525, 5.721, 4.139], [9.501, 1.138, 0.722], [3.267, 10.424, 5.422], [7.542, 4.006, 2.747], [8.251, 2.97, 7.344], [4.908, 4.538, 8.884], [1.242, 8.257, 0.271], [5.649, 2.107, 2.466], [5.534, 5.215, 1.717], [3.84, 7.556, 6.023], [1.328, 7.097, 6.524], [0.313, 9.76, 8.001], [7.522, 9.932, 1.395], [0.384, 2.272, 8.837], [6.48, 3.267, 10.457], [7.353, 6.74, 10.182], [1.562, 1.829, 6.657], [10.085, 6.487, 9.21], [7.597, 4.992, 8.485], [1.587, 5.788, 1.477], [10.335, 2.458, 3.743], [0.892, 10.4, 4.438], [6.959, 7.919, 5.674], [6.26, 1.711, 8.623], [2.663, 3.241, 8.991], [3.757, 9.163, 0.551], [3.863, 6.86, 2.399], [6.618, 0.806, 6.192], [0.163, 7.165, 3.232], [1.885, 5.941, 9.088], [9.938, 4.725, 3.149], [9.562, 6.233, 1.012], [3.399, 0.62, 2.594], [2.034, 8.591, 3.402], [8.21, 4.473, 5.177], [1.21, 2.774, 0.793], [3.002, 8.761, 8.83], [4.133, 1.795, 0.04], [3.561, 3.793, 2.619], [6.046, 9.364, 9.935], [5.967, 10.256, 3.595], [9.055, 9.162, 10.229], [6.202, 7.881, 1.726], [9.034, 3.759, 10.127], [7.83, 1.963, 4.429], [9.301, 8.67, 5.02], [5.5, 7.228, 8.089], [4.746, 6.786, 10.307], [8.102, 6.607, 3.29], [2.717, 4.704, 6.895], [9.809, 1.172, 6.085], [8.879, 0.628, 8.478], [0.031, 4.468, 7.251], [4.728, 2.15, 4.816], [5.168, 9.675, 7.447], [9.16, 6.462, 6.653], [9.682, 9.499, 2.424], [8.437, 8.67, 7.673], [4.184, 1.588, 7.384], [2.29, 2.228, 4.346]], "Si": [[9.301, 9.619, 8.631], [5.094, 6.743, 1.355], [2.348, 9.3, 10.294], [5.567, 0.734, 7.44], [9.552, 6.179, 2.629], [8.529, 7.891, 6.243], [9.102, 10.199, 1.089]], "Y": [[7.474, 8.813, 3.475], [1.349, 3.791, 2.737], [5.204, 0.085, 1.312], [2.289, 9.067, 6.826]]}}, "structure_relaxed_by_dft": {"cubic_cell_side_angstrom": 10.507, "positions_angstrom": {"Al": [[0.419, 6.143, 7.695], [5.399, 8.075, 6.549], [8.819, 3.341, 3.785], [8.698, 4.661, 6.859], [7.207, 8.414, 0.242], [3.891, 2.196, 3.244], [4.693, 8.405, 9.299], [2.02, 6.92, 2.759], [2.698, 6.147, 5.822], [2.393, 1.95, 10.253], [4.168, 5.278, 3.294], [4.984, 2.753, 9.372], [6.228, 3.563, 1.637], [8.728, 5.626, 9.972], [7.098, 5.248, 3.992], [10.207, 2.508, 10.45], [6.074, 5.919, 9.07], [8.143, 1.668, 6.148], [0.177, 8.87, 3.781], [3.199, 4.9, 8.599], [1.381, 3.336, 7.657], [3.323, 1.647, 5.836], [0.861, 6.544, 0.004], [10.492, 1.01, 7.697], [0.651, 1.528, 4.948], [2.608, 10.161, 3.809], [6.183, 1.328, 4.227], [7.632, 3.121, 9.017]], "O": [[1.828, 0.296, 10.095], [5.458, 5.444, 4.425], [2.512, 5.691, 4.117], [9.47, 1.149, 0.735], [3.291, 10.399, 5.42], [7.501, 3.988, 2.743], [8.228, 2.959, 7.326], [4.9, 4.524, 8.852], [1.228, 8.25, 0.265], [5.642, 2.087, 2.467], [5.512, 5.213, 1.71], [3.815, 7.536, 5.985], [1.311, 7.07, 6.488], [0.314, 9.717, 7.977], [7.511, 9.909, 1.399], [0.381, 2.282, 8.826], [6.457, 3.265, 10.429], [7.321, 6.725, 10.153], [1.571, 1.811, 6.663], [10.05, 6.483, 9.178], [7.584, 4.984, 8.459], [1.571, 5.774, 1.463], [10.326, 2.456, 3.758], [0.909, 10.361, 4.466], [6.937, 7.896, 5.65], [6.275, 1.692, 8.621], [2.66, 3.245, 8.984], [3.751, 9.151, 0.521], [3.837, 6.846, 2.384], [6.62, 0.789, 6.182], [0.163, 7.139, 3.238], [1.869, 5.934, 9.059], [9.897, 4.696, 3.094], [9.529, 6.256, 0.997], [3.381, 0.616, 2.589], [2.035, 8.563, 3.405], [8.195, 4.461, 5.157], [1.212, 2.764, 0.808], [2.982, 8.741, 8.781], [4.128, 1.788, 0.044], [3.573, 3.776, 2.607], [6.042, 9.35, 9.896], [5.938, 10.22, 3.599], [9.039, 9.131, 10.218], [6.171, 7.881, 1.713], [9.014, 3.766, 10.115], [7.823, 1.948, 4.412], [9.286, 8.653, 5.021], [5.485, 7.207, 8.046], [4.719, 6.778, 10.26], [8.073, 6.592, 3.277], [2.702, 4.686, 6.877], [9.795, 1.161, 6.087], [8.872, 0.625, 8.486], [0.024, 4.452, 7.235], [4.735, 2.145, 4.818], [5.16, 9.64, 7.442], [9.133, 6.442, 6.638], [9.675, 9.477, 2.433], [8.398, 8.65, 7.663], [4.201, 1.597, 7.395], [2.3, 2.224, 4.359]], "Si": [[9.279, 9.585, 8.62], [5.066, 6.74, 1.334], [2.337, 9.283, 10.247], [5.579, 0.72, 7.439], [9.523, 6.169, 2.613], [8.501, 7.874, 6.231], [9.093, 10.177, 1.099]], "Y": [[7.458, 8.797, 3.466], [1.356, 3.788, 2.745], [5.201, 0.077, 1.309], [2.247, 9.047, 6.783]]}}, "run_times": ["melt and quench on the learned potential PET-MAD-S 1.6 (with VASP's single points, to correct its pressure), 6 runs (101 atoms): 6,396 to 10,352 s each on 4 vCPUs (AMD EPYC).", "r²SCAN+rVV10 relaxation in VASP, 6 runs (101 atoms): 193 to 562 s each on 16 vCPUs (AMD EPYC, Intel Xeon).", "r²SCAN response to a field in VASP, 4 runs (101 atoms): 478 to 968 s each on 16 vCPUs (AMD EPYC, Intel Xeon).", "r²SCAN+rVV10 force constants in VASP, 4 runs (101 atoms): 364 to 663 s each on 16 vCPUs (AMD EPYC).", "r²SCAN+rVV10 elastic constants in VASP, 6 runs (101 atoms): 318 to 957 s each on 16 vCPUs (AMD EPYC, Intel Xeon).", "HSE06 levels in VASP, 4 runs (101 atoms): 87 to 230 s each on 16 vCPUs (AMD EPYC, Intel Xeon).", "r²SCAN optical spectrum in VASP, 4 runs (101 atoms): 315 to 753 s each on 16 vCPUs (AMD EPYC)."]}